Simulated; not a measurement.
{"step": "Ir(C2H4)2(Cp)* → Ir(C2H4)2* + (Cp)*", "abbreviations": {"Cp": "cyclopentadienyl, C5H5"}, "face": "Ir(100)", "about": "Part of a network of reactions for the thermal atomic layer deposition of Ir on itself. The slab was cut from the crystal at rev-vdW-DF2's lattice (a = 3.859 Å), and is 7.7 Å thick, with its lowest 60% of atoms held. In rev-vdW-DF2 its surface energy is 22% above that of the lowest face that was tried, (111). In rev-vdW-DF2's tests of this slab with Cl, CO and an adatom, a finer k-mesh than the energies' moved an energy of adsorption by up to 0.009 eV (0.5%), a wider cell (where the site was the same) by 0.02 eV (0.9%), and more held layers by 0.06 eV (3.3%), where the percentages are of those energies' mean size. This face is as it was cut. A real clean Ir(100) takes on a denser, nearly hexagonal top layer, which many adsorbates undo, and which wasn't calculated.", "method": "Plane-wave PAW DFT in our DFT code. rev-vdW-DF2 made the structures and vibrations, from starts that learned potentials proposed, and r²SCAN+rVV10, optB88-vdW and RPBE are single points on those structures. optB88-vdW is close kin to rev-vdW-DF2, so their agreement shows little, and RPBE has no dispersion, so it binds large fragments too weakly. A star marks what is adsorbed. Each fragment is alone in its cell on a clean face, where a film that grows is crowded and rough. Energies are electronic, with no zero-point energy unless they say so. The slab is Ir125, with its lowest 75 atoms held, in a cell of 1.86 nm² by 27.5 Å, with a dipole correction. Its k-mesh is 2×2 shifted for structures and 3×3 shifted for energies, which are extrapolated from a Gaussian smearing of 0.2 eV. Each energy had a search for lower electronic states. rev-vdW-DF2's also tested for a magnet, and the other methods have spin only where it found one. Wavenumbers are with the slab held still, so by the reduced mass the stretch of a bond to one of its atoms is too low, by up to about half where that atom is much the lighter. Reactants and products are each at their lowest found, and apart, from runs that aren't among those timed here. For a metal complex that any cycle doses, a whole silane, H2, O2, O3 and N2O, that is only among the forms in which it lands from the gas. Free molecules and solids were relaxed in rev-vdW-DF2 too, in cells and meshes of their own, and each method has one cutoff for them and the slab. Atoms count as bonded within 1.22 times the sum of their covalent radii plus 0.1 Å, and hollows of different stacking aren't told apart.", "search": "The learned potential PET-MAD began 32 scans, and refined the lowest, which it also tried at 24 other places. Another learned potential climbed from 32 copies of the lowest tops. DFT tried 4 of the lowest paths, and a lower one may exist. Moves between sites and conformers are taken to be faster than the step. One calculator jumped between all these structures, which is the likely cause of any warning on its trajectory's energy.", "known_errors": ["Against 15 barriers of small molecules on Ru, Rh, Ir and NiAl, derived from measurements (three are those of functionals that match molecular beams, one of them RPBE), the mean absolute error was 0.41 eV (46% of the mean size) in rev-vdW-DF2, 0.50 (55%) in r²SCAN+rVV10, 0.35 (39%) in optB88-vdW and 0.16 (18%) in RPBE. On average rev-vdW-DF2 put the 7 from the gas 0.56 eV (77%) too low, the 5 splittings on the surface 0.29 eV (31%) too low and the 3 recombinations 0.28 eV (22%) too high. In rev-vdW-DF2, 29 differences between them of over 0.2 eV (0.87 on average) were 58% off, and 86% had the right sign. So rev-vdW-DF2 missed our pass mark (0.2 eV and 25%, with differences under 50% off and 85% right in sign). RPBE met it. Trends between faces are barely tested. No measured case had a halogen, a precursor or a large ligand, or was on Mo or a silicide.", "In all 26 whole reactions that were checked against tabulated enthalpies (of metal halides, carbonyls and RuO₄), all four methods put the way from the gaseous precursor to the film too far uphill, by a mean 1.6 to 1.9 eV a molecule (47% to 57% of the mean size). Their spread doesn't show this error, and how it's shared among the steps is unknown.", "A random 162 steps were searched again on PET-MAD alone, about three times as hard and from another seed. In rev-vdW-DF2 its top was over 0.1 eV lower (about 14% of a typical barrier) in 24, and that much higher in 11. Only 10 of the lower ones were converged saddles that lead to the products, and those were at most 0.5 eV lower.", "As a test of the program alone, VASP made r²SCAN+rVV10 single points on the same structures for 1099 steps of smaller fragments without spin. Its barriers differed from our DFT code's by a mean 0.004 eV (0.6% of their mean size), and by at most 0.03."], "outcome": "The top is a saddle that was converged on DFT's forces, with a negative curvature along its mode. DFT relaxations from its two sides gave the structures before and after it. Those could stop at 0.05 eV/Å, so either may be a shelf and no true minimum. It's the highest point of a path of several stages, not all of which DFT followed. The reactants are still whole on both sides of this saddle, so it only changes how they're bound. ", "top_above_the_reactants_eV": {"rev-vdW-DF2": 0.2, "r²SCAN+rVV10": 0.2, "optB88-vdW": 0.2, "RPBE": 0.18, "range": "0.02 eV, 10% of their mean size (0.00 eV without RPBE)"}, "top_above_the_free_molecule_eV": {"rev-vdW-DF2": -1.4, "r²SCAN+rVV10": -1.8, "optB88-vdW": -1.34, "RPBE": 0.27, "range": "2.07 eV, 172% of their mean size (0.46 eV without RPBE)", "signs": "differ, but only by RPBE's"}, "reaction_energy_eV": {"rev-vdW-DF2": -4.13, "r²SCAN+rVV10": -4.46, "optB88-vdW": -4.04, "RPBE": -3.4, "range": "1.06 eV, 26% of their mean size (0.42 eV without RPBE)", "signs": "agree"}, "rates": {"about": "By transition-state theory, at kT/h over the highest in free energy of the top and the two sides, with no tunnelling, diffusion or count of equivalent paths. Where two fragments meet, a constant is per site, and is to be multiplied by both coverages. The adsorbate's atoms vibrate harmonically on a rigid slab, with imaginary modes and those under 50 cm⁻¹ raised to that, which understates the entropy of what is loosely bound.", "°C": [200, 300, 400], "forward": {"rev-vdW-DF2_zero_point_change_to_the_top_eV": -0.03, "rev-vdW-DF2_prefactor_over_the_top_at_300_°C_per_s": "1.6e+12", "log10_rate_constant_per_s": {"rev-vdW-DF2": [10.4, 10.7, 10.9], "r²SCAN+rVV10": [10.4, 10.7, 10.9], "optB88-vdW": [10.4, 10.7, 10.9], "RPBE": [10.6, 10.9, 11.1], "range": [0.2, 0.2, 0.2], "range_without_RPBE": [0.0, 0.0, 0.0]}}, "backward": {"rev-vdW-DF2_zero_point_change_to_the_top_eV": 0.02, "rev-vdW-DF2_prefactor_over_the_top_at_300_°C_per_s": "9.3e+12", "log10_rate_constant_per_s": {"rev-vdW-DF2": [-33.3, -25.2, -19.5], "r²SCAN+rVV10": [-36.8, -28.1, -22.0], "optB88-vdW": [-32.4, -24.4, -18.9], "RPBE": [-25.4, -18.7, -14.0], "range": [11.4, 9.4, 8.0], "range_without_RPBE": [4.4, 3.7, 3.1]}}, "from_the_gas": {"about": "Of an ideal gas that is trapped at every collision, and then either leaves or takes this step, on 15 sites a nm².", "collisions_per_site_and_s_at_10_Pa": [4600.0, 4100.0, 3800.0], "log10_chance_per_collision": {"rev-vdW-DF2": [0.0, 0.0, 0.0], "r²SCAN+rVV10": [0.0, 0.0, 0.0], "optB88-vdW": [0.0, 0.0, 0.0], "RPBE": [-8.0, -7.5, -7.1], "range": [8.0, 7.5, 7.1], "range_without_RPBE": [0.0, 0.0, 0.0]}}}, "in_rev-vdW-DF2": {"apart": {"Ir(C2H4)2(Cp)*": "C to 1 Ir (×5)", "Ir(C2H4)2*": "Ir to 4 Ir; C to 1 Ir (×2)", "(Cp)*": "C to 1 Ir (×5)"}, "along_the_path": {"before": {"eV_against_the_top_on_the_structures_mesh": -0.19, "parting_Ir1–C20_Å": 2.24, "bonded": "C to 1 Ir (×5)"}, "top": {"eV_against_the_top_on_the_structures_mesh": 0.0, "parting_Ir1–C20_Å": 2.59, "bonded": "C to 1 Ir (×5)"}, "after": {"eV_against_the_top_on_the_structures_mesh": -2.39, "parting_Ir1–C20_Å": 3.74, "bonded": "Ir to 4 Ir; C to 1 Ir (×4); C to 2 Ir"}}, "at_the_top": {"bonds_to_the_slab_Å": {"C14–Ir(s)": [2.13], "C16–Ir(s)": [2.19], "C18–Ir(s)": [2.17], "C20–Ir(s)": [2.31], "C22–Ir(s)": [2.26]}, "own_bonds_Å": {"Ir1–C2": 2.09, "Ir1–C5": 2.1, "C2–C5": 1.43, "Ir1–C8": 2.09, "Ir1–C11": 2.1, "C8–C11": 1.43, "Ir1–C16": 2.35, "C14–C16": 1.52, "Ir1–C18": 2.24, "C16–C18": 1.51, "C18–C20": 1.49, "C14–C22": 1.49, "C20–C22": 1.44}, "bader_charge_e": 0.12, "bader_charges_e": {"Ir1": 0.53, "C2": -0.07, "C5": -0.08, "C8": -0.07, "C11": -0.09, "C14": -0.1, "C16": -0.23, "C18": -0.24, "C20": -0.13, "C22": -0.09}, "work_function_eV": {"clean": 5.81, "with_it": 4.46}, "d_band_centre_of_the_bonded_atoms_when_clean_eV": -2.03, "largest_move_of_a_slab_atom_Å": 0.14, "wavenumbers_cm-1": "36i 34 48 68 77 85 87 132 148 164 179 236 285 368 421 453 463 495 527 545 584 630 681 730 746 754 767 789 804 808 838 850 870 878 893 910 925 967 967 991 1004 1012 1024 1165 1167 1175 1178 1179 1182 1231 1283 1320 1424 1425 1470 1479 2854 2874 2994 2999 3000 3001 3022 3065 3067 3086 3089 3100 3111", "structure_Å": "Ir1 0.00 0.00 4.20; C2 -1.32 -0.52 5.74; H3 -0.86 -0.54 6.73; H4 -1.87 -1.43 5.49; C5 -1.70 0.73 5.17; H6 -1.52 1.66 5.72; H7 -2.55 0.78 4.48; C8 1.24 0.92 5.60; H9 0.70 1.31 6.47; H10 1.91 1.65 5.13; C11 1.54 -0.48 5.54; H12 2.42 -0.81 4.96; H13 1.27 -1.15 6.36; C14 1.09 -1.52 2.04; H15 1.90 -1.93 2.65; C16 0.91 -0.01 2.03; H17 1.59 0.65 2.61; C18 -0.58 0.26 2.05; H19 -0.99 1.21 2.47; C20 -1.26 -1.06 2.20; H21 -2.28 -1.17 2.54; C22 -0.27 -2.11 2.18; H23 -0.43 -3.10 2.60; Ir(s) 1.53 -2.05 0.03; Ir(s) 1.53 0.67 0.05; Ir(s) -1.22 0.70 0.03; Ir(s) -1.24 -2.10 0.13"}}, "notes": ["Ir(C2H4)2(Cp)* is taken as it lands from the gas, with no full bond from its Ir to the slab. A form with one may be much lower, and may be the one in which it lands on another face.", "Whatever has over nine atoms other than H is in a wider cell than the rest. Each energy is taken against its own cell's clean slab."], "doubts": ["Some of these results are doubtful; see the notes after them."], "notes_on_the_results": {"doubts": ["Ir(C2H4)2* is 0.21 eV higher in rev-vdW-DF2 in the lowest pose found with no bond past the usual limit."]}, "run_times": ["a search for a fragment's poses with the learned potential PET-MAD (148 atoms): 1,253 s on 16 vCPUs (AMD EPYC).", "a search for a step's saddles with the learned potential PET-MAD (148 atoms): 4,252 s on 16 vCPUs (AMD EPYC).", "rev-vdW-DF2 search for a saddle and its ends in our DFT code, with the learned potential PET-MAD choosing the steps (148 atoms): 13,039 s on 16 vCPUs (AMD EPYC).", "rev-vdW-DF2 relaxation of a slab in our DFT code (125 atoms): 186 s on 16 vCPUs (Intel Xeon).", "a run of our DFT code that needed more memory, 2 runs (125 to 148 atoms): 233 to 365 s each on 16 vCPUs (AMD EPYC, Intel Xeon).", "rev-vdW-DF2 single point on a slab in our DFT code, with a search for lower electronic states, 2 runs (125 to 148 atoms): 649 to 1,316 s each on 32 vCPUs (AMD EPYC, Intel Xeon).", "r²SCAN+rVV10 single point on a slab in our DFT code, with a search for lower electronic states, 2 runs (125 to 148 atoms): 524 to 903 s each on 16 vCPUs (AMD EPYC, Intel Xeon).", "optB88-vdW single point on a slab in our DFT code, with a search for lower electronic states, 2 runs (125 to 148 atoms): 178 to 227 s each on 16 vCPUs (AMD EPYC, Intel Xeon).", "RPBE single point on a slab in our DFT code, with a search for lower electronic states, 2 runs (125 to 148 atoms): 165 to 178 s each on 16 vCPUs (AMD EPYC).", "rev-vdW-DF2 single point on a slab in our DFT code, with a search for lower electronic states (125 atoms): 92 s on 16 vCPUs (AMD EPYC).", "searches for saddles and their ends with a learned potential, and not DFT (148 atoms): 45 s on one shared H100.", "rev-vdW-DF2 force constants of an adsorbate by finite differences in our DFT code, 4 runs (148 atoms): 1,577 to 2,313 s each on 16 vCPUs (AMD EPYC, Intel Xeon)."]}